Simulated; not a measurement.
{"film": "Cu", "face": "Cu(111)", "precursor": "[Cu(iPr-amd)]2", "co_reactants": ["O3", "H2"], "abbreviations": {"HiPr-amd": "N,N'-diisopropylacetamidine, C8H18N2", "iPr-amd": "N,N'-diisopropylacetamidinate, C8H17N2"}, "about": "A calculated cycle of thermal atomic layer deposition (ALD), in growth on one face of the film itself, so it says nothing of nucleation on another material. Its values are calculated, and use a measurement only where they say so. The precursor and the process may never have been tried, and volatility wasn't calculated. * marks an adsorbed species, (g) a gas and (s) a solid. Formulas show which atoms are joined, and no multiple bonds.", "caveat": "In rev-vdW-DF2's tests of this slab with Cl, CO and an adatom, a finer k-mesh than the energies' moved an energy of adsorption by up to 0.02 eV (1.4%), a wider cell (where the site was the same) by 0.03 eV (2.2%), and more held layers by 0.04 eV (3.0%), where the percentages are of those energies' mean size.", "series": ["Thermal ALD on Cu(111) with O3 and then H2, in which the metal's precursor changes", "Thermal ALD on Cu(111) from [Cu(iPr-amd)]2, in which the co-reactant changes", "Thermal ALD from [Cu(iPr-amd)]2 and O3 and then H2, in which the film or its face changes"], "conditions": "[Cu(iPr-amd)]2 at 10 Pa for 2 s, then O3 at 100 Pa for 10 s, then H2 at 100 Pa for 10 s, each followed by 5 s in vacuum. Single Cu(iPr-amd) units are in equilibrium with larger molecules, which are taken to land as such units with no barrier.", "method": {"slab": "The slab was cut from the crystal at rev-vdW-DF2's lattice (a = 3.608 Å), and is 6.2 Å thick, with its lowest 50% of atoms held.", "dft": "Plane-wave PAW DFT in our DFT code. Each adsorbed fragment and each step was calculated alone on a slab about 11 to 14 Å wide. Learned potentials proposed poses and paths, and rev-vdW-DF2 gave the structures and the adsorbates' harmonic vibrations. r²SCAN+rVV10, optB88-vdW and RPBE are single points on those. optB88-vdW is close kin to rev-vdW-DF2, so their agreement shows little. RPBE has no dispersion, and can leave a molecule unbound on those structures, which acts as a false barrier to its landing, so its kinetics means little for bulky precursors.", "network": "The steps were listed by rule: the loss of each ligand, the scissions of small fragments, chosen transfers of H and of ligands, and the ways to volatile products. A step outside that list may be faster. A metal complex or silane that any of our cycles doses is taken only in the pose in which it lands, even where a step makes it on the face. Some have a form that is lower by 0.2 to about 2 eV, so such a step can be far too slow. A larger ligand breaks down only by the one or two routes that a rough search with the learned potential PET-MAD found easiest, and takes H in one order. That choice matters: for one Ru precursor, adding other cycles' carbon fragments cut the growth 7 to 600 times, and the precursor's own deposition thousands of times.", "rates": "Harmonic transition-state theory, on the adsorbates' own modes less a saddle's lowest, with those under 50 cm⁻¹ raised to that, and ideal gases with their full entropy. There's no tunnelling, and equivalent paths count once. Diffusion and a molecule's landing in its adsorbed state are assumed to have no barrier. An atom joins or leaves a solid, with no barrier, as a bare adatom. On a flat face a lone one usually lies well above the solid, so the last ligand may leave more easily at a real step or island. A metal atom can also do so with one of the face's O, as at a kink, and in a further run with one halogen. Either can give etching, which may or may not be real. Where DFT's layers of a compound film's own elements, or of Al or Zn, gather into islands, atoms also pass straight between those and the solids, which can speed etching as well as growth, though a step's values are a lone adatom's. Other atoms first have to leave theirs.", "simulation": "Our own mean-field rate equations, with 15 sites a nm² and nothing fitted to measurements, ran from the clean face for up to 100 cycles. Residues can go on building up for thousands, so even a growth that isn't marked as still changing may later fall, or stop. By-products never return, one with a metal, Si or B but no C or H leaves no faster than its vapour pressure in that functional allows (where it isn't also a reactant, and the calculated solids and 100 Pa of O2 can make it up; RPBE's is often many powers of ten above the others', and can give false etching), and the face keeps its structure. In a cycle, residues stay on top and block the face, and a solid that their chemical potentials favour is only noted. The precursor was also run by itself, on the steps that all its cycles on this face share, and once more with its metal's carbides, nitrides, oxides and phosphides free to grow and one atomic layer of the film within reach. Any carbon of its own can also become graphite, with no barrier, in a third such run, and in no other. In those three its own O, and its N except on a nitride, are crowded as its other fragments are. No other solid has a surface of its own, so the model can miss the growth of an oxide that ends a real window. The cycles ended sooner only where they repeated exactly, or were very slow to integrate. Any others are marked as still changing if their deposit varied by over 5% plus 0.005 atoms a nm² in the last 30, unless they swing. A swing's mean can depend on the time steps. Bare foreign adatoms that are under 1e-20 a site name no solid, unless the face also holds islands of them, or bare carbon chains.", "crowding": "A fragment's binding weakens as in DFT's layers of it, or of one with the same two or more atoms other than H, and steeply beyond the densest, which a small cell can make too sharp for a large ligand. Any other, and NH3, is raised by the layer's spreading pressure times its van der Waals footprint, and if it's volatile by at most its binding. Any attraction in DFT's layers is left out, unless single atoms gather into islands. A gas with a calculated vapour pressure counts as volatile above 1e-4 Pa, a sharp switch that can itself start or stop the growth. Only this cycle's own layers lend their curves, so another cycle on this face may crowd the same fragment differently. A molecule that may lie on top of the layer takes almost no room, so one that evaporates slowly can pile up past a layer. A metal complex's saddle is raised as its reactants are, and any other by the mean of its two sides. There are no hydrogen bonds between unlike species, so NH3 and H2O are hindered too much. In 5678 of our rev-vdW-DF2 calculations of a fragment or a saddle in a layer of another, made after this rule was chosen, the mean rise was 0.52 eV, and 0.80 eV by this rule, whose mean error was 0.50 eV (77% of the rises' mean size). 40% of those layers were of O, CO, Cl or F, and 75% on pure metals. A full layer can jam, since a step's products need their whole size in it, which can give a false lack of growth. Growth can be very sensitive to those sizes: making one residue 7% smaller cut one cycle's a hundredfold, and giving fragments that differ only in H their own sizes, in place of one, moved some onsets by over 200 K, in several functionals alike. The model also assumes that H crowds only H, that bare metal atoms crowd only each other, that a co-reactant's own O, N, halogen, Si, B, Al or Zn species crowd only each other (but for O beside a halide or oxide precursor), and that all the rest crowd each other. In DFT's layers those groups do crowd each other. The assumption stands in for a real layer's defects and for reactions on top of it, so the groups' amounts can add up to more than a real face holds. One further run has a single group. Where a layer was calculated in two cells, and its lone fragment binds more strongly in the wider one than in the narrower, that gain is left out, as is any smaller repulsion."}, "checks_against_measurements": ["This model missed our pass mark against published processes (70% of each outcome right, and temperatures within 50 K, better than guessing their median and 75% in order). So did an earlier version, whose cases guided its changes. It ran at its own doses, on flat faces, and is fitted to no case, but wasn't built blind to any. Growth counted, self-limited or not, at any temperature that the paper tried, unless one foreign solid stayed favoured. The figures are rev-vdW-DF2's. Its new cases are too few for a pass. Of 6 processes that grew the metal, it grew it in 3, but all of those are just old cases with one more dose. In 6 that grew an oxide or a nitride, it grew no metal, but nothing else either. For 7 precursors, its temperatures of decomposition were a mean 219 K from the published ones (42% of the absolute temperature; +162 K with its sign), or 120 K (23%; +40 K) if their carbon can become graphite, against 85 K for guessing their median. Many of the published ones are only upper bounds, and one is disputed. On the old cases, which are no test of the changes, it grew the metal in 19 of the 24 that did (RPBE in 4, and rev-vdW-DF2 in 2 if every adsorbate crowds every other), and wrongly in 3 of the 11 that didn't. It was off by 78 K (16%; +58 K) in 18 lowest reported temperatures of growth, against 47 K for guessing, and by 267 K (50%; +255 K) in 8 of decomposition, or 126 K (24%; +37 K) with graphite, against 86 K. Temperatures outside 50 to 650 °C count as those ends, and without graphite 9 of the 15 precursors didn't decompose below 650 °C. Most of the processes that grew the metal burn the ligands of Ru, Rh or Ir, and none confirms the model's growth from a chloride, or of a silicide or an aluminide.", "The model also missed our pass mark on published processes for Co, Cu, Ni, Pt, W and four nitrides, with no silicide or aluminide among them. They were listed beforehand, but the model was then changed after runs on closely related cycles, and a few weren't calculated. In rev-vdW-DF2 it grew the metal in 13 of 15 that did (7 if every adsorbate crowds every other, and 4 in RPBE), though two of those were only a Cu precursor's own decomposition. The count stayed at 13 until more of nitrogen's steps were added, which made it 14, but that came after these results had been seen, so the gain is no test. It grew the metal in just 2 of 12 more that had been set aside as poorer tests. It grew a conducting nitride in 2 of 10 that did, and only from 450 °C. Of 28 that gave an oxide, another nitride or nothing, it wrongly grew the conductor in 11 (4 with that crowding), and nothing in 14. With O₂ or O₃ as the only co-reactant, all 12 processes of Co, Cu, Ni and W really gave oxides, but it gave the metal in 7. It was off by a mean 122 K (23% of the absolute temperature; +89 K with its sign) in 11 lowest reported temperatures of growth, most of all on the nitrides, against 79 K for guessing their median. In 11 temperatures of decomposition, many only bounds and none on Cu or Ni, it was off by 264 K (51%; +264 K), or 135 K (26%; +84 K) with graphite, against 66 K. Those figures count as 650 °C the 2 that didn't grow below that, and the 7 that didn't decompose (1 with graphite).", "Against the tabulated enthalpies of 26 whole reactions of 12 precursors (halides, carbonyls and RuO₄), for each molecule of precursor, the mean absolute error was 1.57 eV (47% of the mean size) in rev-vdW-DF2, 1.59 (47%) in r²SCAN+rVV10, 1.94 (57%) in optB88-vdW and 1.76 (52%) in RPBE. Every one was too far uphill in every method, so the methods' spread doesn't show this error. VASP repeated three of them in all but RPBE, and was a further 0.05 to 0.36 eV uphill (2% to 13% of the error). In rev-vdW-DF2, 93 differences between them of over 0.3 eV (5.1 on average) were 15% off, and 95% had the right sign. So rev-vdW-DF2 missed our pass mark (0.5 eV and 15%). For 3 that burn two precursors' ligands, the mean absolute error was 5.53 eV (8.9% of the mean size) in rev-vdW-DF2, 4.46 (7.1%) in r²SCAN+rVV10, 5.67 (9.1%) in optB88-vdW and 4.88 (7.8%) in RPBE. So rev-vdW-DF2 missed our pass mark (the same).", "Against 15 barriers of small molecules on Ru, Rh, Ir and NiAl, derived from measurements (three are those of functionals that match molecular beams, one of them RPBE), the mean absolute error was 0.41 eV (46% of the mean size) in rev-vdW-DF2, 0.50 (55%) in r²SCAN+rVV10, 0.35 (39%) in optB88-vdW and 0.16 (18%) in RPBE. On average rev-vdW-DF2 put the 7 from the gas 0.56 eV (77%) too low, the 5 splittings on the surface 0.29 eV (31%) too low and the 3 recombinations 0.28 eV (22%) too high. In rev-vdW-DF2, 29 differences between them of over 0.2 eV (0.87 on average) were 58% off, and 86% had the right sign. So rev-vdW-DF2 missed our pass mark (0.2 eV and 25%, with differences under 50% off and 85% right in sign). RPBE met it. Trends between faces are barely tested. No measured case had a halogen, a precursor or a large ligand, or was on Mo or a silicide.", "Against 9 binding energies of H, O and small molecules on Ru, Rh and Ir, derived from measurements, the mean absolute error was 0.33 eV (29% of the mean size) in rev-vdW-DF2, 0.49 (43%) in r²SCAN+rVV10, 0.33 (29%) in optB88-vdW and 0.29 (25%) in RPBE. In rev-vdW-DF2, all of them were too strong. RPBE's error is mostly that of NH₃ and two alkanes, which it binds too weakly or not at all. In rev-vdW-DF2, 7 differences between them of over 0.2 eV (0.61 on average) were 25% off, and 100% had the right sign. So rev-vdW-DF2 missed our pass mark (0.2 eV and 25%, with differences under 50% off and 85% right in sign). Trends between faces are barely tested. No measured case had a halogen, a precursor or a large ligand, or was on Mo or a compound."], "this_network": {"fragments": 148, "steps": {"with a saddle": 270, "with no saddle on their lowest proposed path": 1, "with an estimated top": 1}, "layers": 17}, "how_steps_are_given": "Each functional's list is the reaction energy and the barrier (electronic, in eV), and log10 of the rate constant per second at 200, 300 and 400 °C. All are for the bare face, and count from reactants that lie apart, so crowding changes them. A rate is the constant times each reactant's coverage, and a landing's is for one site at its dose's pressure. The bonds and the prefactor are rev-vdW-DF2's, and the prefactor goes with the electronic barrier at 300 °C. The lists of fastest steps rank only scissions, chosen transfers and desorption, and not additions or most other reverse steps, which may be faster.", "cycle": {"simulation": "rev-vdW-DF2's at 125 °C", "outcome": "unlimited growth, with solid C favoured", "its last cycle's balance for each Cu atom, to two figures, without traces but with side reactions, which an endless supply of gas can make huge": "0.5 [Cu(iPr-amd)]2(g) + 36000 O3(g) + 0.09 H2(g) → Cu(s) + 0.44 HiPr-amd(g) + 0.55 CH3CH(CH3)NC(CH3)NC(CH3)CH3(g) + 54000 O2(g) + 0.19 H2O(g)", "route": "One closed route along that cycle's net flows, for one unit of Cu. Others run beside it, so its net reaction needn't be the balance. On balance this route takes up no O3 and H2.", "net": {"reaction": "1/2 [Cu(iPr-amd)]2(g) → Cu(s) + 1/2 HiPr-amd(g) + 1/2 CH3CH(CH3)NC(CH3)NC(CH3)CH3(g)", "electronic energy, and free energy at 200, 300 and 400 °C with each gas at 1 bar, in eV": {"rev-vdW-DF2": [-0.09, -0.66, -0.77, -0.88], "r²SCAN+rVV10": [-0.15, -0.72, -0.83, -0.95], "optB88-vdW": [-0.02, -0.59, -0.7, -0.81], "RPBE": [-0.32, -0.89, -1.0, -1.11]}, "agreement": "The functionals agree on the sign at 300 °C, where they differ by up to 0.30 eV, or 36% of its mean size.", "by_other_methods": {"about": "Enthalpy at 298 K, partly from measurement. The gases and the solid's free atoms are in each method, in Gaussians, with rev-vdW-DF2's vibrations. The atoms condense by their elements' measured enthalpies of sublimation (CRC Handbook, 2000), and a compound forms from its elements in rev-vdW-DF2. It has no spin–orbit coupling, whose lowering of a heavy atom would put deposition further downhill. No rate or simulation uses it. Against the tabulated enthalpies of 12 reductions of gaseous halides and oxides by H₂, the mean absolute error was 0.46 eV (20% of the mean size) in ωB97M-V, 0.55 (23%) in ωB97M(2) and 0.35 (15%) in CCSD(T). So ωB97M-V missed our pass mark (0.5 eV and 15%). On the 26 reactions by which the slabs' methods were checked, the mean absolute error was 0.72 eV (21% of the mean size) in ωB97M-V, 0.85 (25%) in ωB97M(2) and 0.32 (9.4%) in CCSD(T). On the 3 that burn ligands, the mean absolute error was 1.68 eV (2.7% of the mean size) in ωB97M-V, 1.68 (2.7%) in ωB97M(2) and 0.32 (2.1%) in CCSD(T) (on the 1 that gave a value). No scored case had Rh or Ir.", "enthalpy_at_25_°C_eV": {"ωB97M-V": -0.06, "ωB97M(2)": 0.32}}}, "doses": [{"dose": "[Cu(iPr-amd)]2", "sum": "1/2 [Cu(iPr-amd)]2(g) → Cu(s) + 1/2 HiPr-amd(g) + 1/2 CH3CH(CH3)NC(CH3)NC(CH3)CH3(g)", "steps": [{"step": "[Cu(iPr-amd)]2(g) → 2 Cu(iPr-amd)*", "times": "1/2", "rev-vdW-DF2": [-1.48, 0.0, 3.6, 3.6, 3.5], "r²SCAN+rVV10": [-2.2, 0.0, 3.6, 3.6, 3.5], "optB88-vdW": [-1.76, 0.0, 3.6, 3.6, 3.5], "RPBE": [1.19, 1.19, -14.8, -12.5, -10.8]}, {"step": "Cu(iPr-amd)* → Cu* + iPr-amd*", "rev-vdW-DF2": [0.18, 0.39, 8.2, 8.9, 9.4], "r²SCAN+rVV10": [0.2, 0.37, 8.4, 9.0, 9.5], "optB88-vdW": [0.2, 0.4, 8.0, 8.8, 9.3], "RPBE": [0.36, 0.73, 4.5, 5.8, 6.8], "bonds_at_the_saddle": "Cu–N 3.59 Å", "log10_prefactor": 12.3}, {"step": "iPr-amd* → CH3CH(CH3)NC(CH3)NC(CH3)CH3* + H*", "times": "1/2", "rev-vdW-DF2": [0.65, 1.07, 3.3, 5.0, 6.3], "r²SCAN+rVV10": [0.49, 1.08, 3.2, 5.0, 6.2], "optB88-vdW": [0.74, 1.12, 2.8, 4.6, 5.9], "RPBE": [0.98, 1.2, 2.0, 3.9, 5.3], "bonds_at_the_saddle": "C–H 1.86 Å", "log10_prefactor": 14.5}, {"step": "iPr-amd* + H* → HiPr-amd*", "times": "1/2", "rev-vdW-DF2": [-0.19, 0.75, 5.6, 7.0, 8.0], "r²SCAN+rVV10": [0.04, 0.89, 4.2, 5.8, 7.0], "optB88-vdW": [-0.23, 0.8, 5.2, 6.6, 7.7], "RPBE": [-0.55, 0.78, 5.4, 6.8, 7.8], "bonds_at_the_saddle": "N–H 1.54 Å", "log10_prefactor": 13.6}, {"step": "HiPr-amd* → HiPr-amd(g)", "times": "1/2", "rev-vdW-DF2": [1.07, 1.07, 7.7, 9.5, 10.8], "r²SCAN+rVV10": [1.36, 1.36, 4.6, 6.9, 8.6], "optB88-vdW": [1.24, 1.24, 5.8, 8.0, 9.5], "RPBE": [-0.47, 0.0, 13.0, 13.1, 13.1], "log10_prefactor": 18.9}, {"step": "CH3CH(CH3)NC(CH3)NC(CH3)CH3* → CH3CH(CH3)NC(CH3)NC(CH3)CH3(g)", "times": "1/2", "rev-vdW-DF2": [1.03, 1.03, 9.4, 11.2, 12.4], "r²SCAN+rVV10": [1.54, 1.54, 3.9, 6.7, 8.6], "optB88-vdW": [1.11, 1.11, 8.5, 10.5, 11.8], "RPBE": [-1.11, 0.0, 13.0, 13.1, 13.1], "log10_prefactor": 20.2}, {"step": "Cu* → Cu(s)", "reaction_energy_eV": {"rev-vdW-DF2": -0.81, "r²SCAN+rVV10": -0.97, "optB88-vdW": -0.76, "RPBE": -0.7}}]}]}, "competing_reactions": {"fastest_steps_of_each_reactant_and_ligand": {"Cu(iPr-amd)*": [{"step": "Cu(iPr-amd)* → Cu* + iPr-amd*", "values": "as above"}, {"step": "Cu(iPr-amd)* + O* → Cu(CH3CH(CH3)NC(CH3)NC(CH3)CH3)* + OH*", "rev-vdW-DF2": [-0.63, 0.7, 7.6, 8.7, 9.5], "r²SCAN+rVV10": [-0.54, 0.88, 5.7, 7.1, 8.1], "optB88-vdW": [-0.59, 0.74, 7.2, 8.3, 9.1], "RPBE": [-1.11, 0.41, 10.7, 11.2, 11.6], "bonds_at_the_saddle": "C–H 1.28 Å, H–O 1.32 Å", "log10_prefactor": 14.8}, {"step": "Cu(iPr-amd)* → Cu(CH3CH(CH3)NC(CH3)NC(CH3)CH3)* + H*", "rev-vdW-DF2": [-0.06, 0.79, 6.9, 8.1, 8.9], "r²SCAN+rVV10": [-0.04, 0.82, 6.5, 7.8, 8.6], "optB88-vdW": [-0.01, 0.83, 6.4, 7.6, 8.5], "RPBE": [-0.53, 0.73, 7.5, 8.6, 9.3], "bonds_at_the_saddle": "C–H 1.62 Å", "log10_prefactor": 15.0}, {"step": "Cu(iPr-amd)* → Cu(iPr-amd)(g)", "rev-vdW-DF2": [2.94, 2.94, -11.4, -6.1, -2.4], "r²SCAN+rVV10": [3.56, 3.56, -18.1, -11.6, -7.1], "optB88-vdW": [3.12, 3.12, -13.3, -7.7, -3.8], "RPBE": [1.17, 1.17, 7.4, 9.4, 10.8], "log10_prefactor": 19.7}], "O3*": [{"step": "O3* → O2* + O*", "rev-vdW-DF2": [-1.63, 0.03, 12.7, 12.8, 12.8], "r²SCAN+rVV10": [-1.96, 0.07, 12.4, 12.5, 12.6], "optB88-vdW": [-1.66, 0.03, 12.8, 12.8, 12.8], "RPBE": [-1.41, 0.04, 12.6, 12.7, 12.7], "bonds_at_the_saddle": "O–O 1.64 Å", "log10_prefactor": 13.1}, {"step": "O3* → O3(g)", "rev-vdW-DF2": [2.43, 2.43, -8.5, -4.1, -1.1], "r²SCAN+rVV10": [3.0, 3.0, -14.6, -9.1, -5.3], "optB88-vdW": [2.55, 2.55, -9.8, -5.2, -2.0], "RPBE": [1.52, 1.52, 1.2, 3.9, 5.7], "log10_prefactor": 17.2}], "H2*": [{"step": "H2* → H2(g)", "rev-vdW-DF2": [0.04, 0.04, 11.2, 11.1, 11.0], "r²SCAN+rVV10": [0.05, 0.05, 11.1, 11.1, 11.0], "optB88-vdW": [0.05, 0.05, 11.1, 11.0, 11.0], "RPBE": [-0.02, 0.0, 11.9, 11.6, 11.5], "log10_prefactor": 11.4}, {"step": "H2* → 2 H*", "rev-vdW-DF2": [-0.37, 0.55, 4.8, 5.6, 6.2], "r²SCAN+rVV10": [-0.67, 0.33, 7.1, 7.5, 7.7], "optB88-vdW": [-0.27, 0.67, 3.5, 4.6, 5.3], "RPBE": [-0.19, 0.75, 2.7, 3.9, 4.7], "bonds_at_the_saddle": "H–H 1.00 Å", "log10_prefactor": 10.4}], "iPr-amd*": [{"step": "iPr-amd* + O* → CH3CH(CH3)NC(CH3)NC(CH3)CH3* + OH*", "rev-vdW-DF2": [0.08, 0.88, 4.9, 6.3, 7.3], "r²SCAN+rVV10": [-0.01, 1.01, 3.6, 5.2, 6.4], "optB88-vdW": [0.16, 0.92, 4.5, 6.0, 7.0], "RPBE": [0.41, 0.94, 4.4, 5.8, 6.9], "bonds_at_the_saddle": "C–H 1.42 Å, H–O 1.13 Å", "log10_prefactor": 14.1}, {"step": "iPr-amd* → CH3CH(CH3)NC(CH3)NC(CH3)CH3* + H*", "values": "as above"}]}, "the_precursor_alone": {"about": "One dose and purge of the precursor on the clean face at 400 °C, in rev-vdW-DF2's simulation.", "gases_given_off_less_taken_up_per_nm2": {"CH3CH(CH3)NC(CH3)NC(CH3)CH3(g)": 18000, "[Cu(iPr-amd)]2(g)": -10000, "H2(g)": 7600, "HiPr-amd(g)": 2800, "CH3CN(g)": 0.072, "CH3CCH(g)": 0.026, "CH4(g)": 0.018}, "left_on_each_nm2": {}, "one_of_its_routes": "[Cu(iPr-amd)]2(g) → 2 Cu(s) + 2 CH3CH(CH3)NC(CH3)NC(CH3)CH3(g) + H2(g)", "steps": [{"step": "[Cu(iPr-amd)]2(g) → 2 Cu(iPr-amd)*", "values": "as above"}, {"step": "Cu(iPr-amd)* → Cu* + iPr-amd*", "times": "2", "values": "as above"}, {"step": "iPr-amd* → CH3CH(CH3)NC(CH3)NC(CH3)CH3* + H*", "times": "2", "values": "as above"}, {"step": "CH3CH(CH3)NC(CH3)NC(CH3)CH3* → CH3CH(CH3)NC(CH3)NC(CH3)CH3(g)", "times": "2", "values": "as above"}, {"step": "2 H* → H2*", "rev-vdW-DF2": [0.37, 0.91, 4.5, 6.2, 7.4], "r²SCAN+rVV10": [0.67, 1.01, 3.6, 5.4, 6.7], "optB88-vdW": [0.27, 0.94, 4.3, 6.0, 7.2], "RPBE": [0.19, 0.94, 4.3, 6.0, 7.2], "bonds_at_the_saddle": "H–H 1.00 Å", "log10_prefactor": 14.2}, {"step": "H2* → H2(g)", "values": "as above"}, {"step": "Cu* → Cu(s)", "times": "2", "values": "as above"}]}, "by_thermodynamics": {"about": "Each reactant's most favourable overall reaction by itself or with the film, whatever its rate, among the calculated solids and this network's gases, by rev-vdW-DF2's free energy at 300 °C.", "[Cu(iPr-amd)]2": {"reaction": "[Cu(iPr-amd)]2(g) → 2 Cu(s) + 15/2 C(s) + 2 N2(g) + 17/2 CH4(g)", "electronic energy, and free energy at 200, 300 and 400 °C with each gas at 1 bar, in eV": {"rev-vdW-DF2": [-4.0, -11.11, -12.42, -13.7], "r²SCAN+rVV10": [-4.18, -11.29, -12.59, -13.87], "optB88-vdW": [-4.13, -11.24, -12.54, -13.82], "RPBE": [-5.37, -12.48, -13.78, -15.06]}, "agreement": "The functionals agree on the sign at 300 °C, where they differ by up to 1.36 eV, or 11% of its mean size."}, "O3": {"reaction": "6 Cu(s) + O3(g) → 3 Cu2O(s)", "electronic energy, and free energy at 200, 300 and 400 °C with each gas at 1 bar, in eV": {"rev-vdW-DF2": [-5.54, -4.78, -4.64, -4.49], "r²SCAN+rVV10": [-6.23, -5.47, -5.32, -5.18], "optB88-vdW": [-6.18, -5.42, -5.28, -5.13], "RPBE": [-4.46, -3.7, -3.56, -3.41]}, "agreement": "The functionals agree on the sign at 300 °C, where they differ by up to 1.76 eV, or 37% of its mean size."}, "H2": "none"}, "decomposition_in_the_gas": {"method": "Single points in Gaussian bases in our DFT code, on PBE0-D3(BJ) structures, for the single steps that a search with the learned potential OrbMol-v2 found likeliest. Saddles have transition-state theory's rates, and bonds that break without one a ceiling, from rejoining at every collision. The rates are for 10 Pa of the vapour in 100 Pa of N2, and are forward ones alone, so less is lost where the products rejoin. Surfaces, chains and routes of several steps aren't counted, and can be far faster. Against 5 measured rates of silanes' and aluminium alkyls' eliminations at high pressure, the rates were off by a mean factor of 18.1 in ωB97M-V, 19.8 in PBE0-D3(BJ) and 86.0 in r²SCAN-D4. As free-energy barriers, in ωB97M-V, 8 differences between them of over 0.2 eV (0.68 on average) were 29% off, and 100% had the right sign. So ωB97M-V missed our pass mark (tenfold, with differences under 50% off and 85% right in sign). No transition metal's rate was checked, nor the slowing at low pressure. These rates aren't in the simulation.", "[Cu(iPr-amd)]2": {"fastest_at_400_°C": "Cu(iPr-amd) → CuH + CH3CH(CH3)NC(CH3)NC(CH3)CH3", "doubts": ["These are the rates of the route through single Cu(iPr-amd) alone, and neither the vapour's rate nor a ceiling on it: at 300 °C it's mostly oligomers, which may decompose far faster by themselves."], "log10 of the calculated channels' forward rate per second at 200, 300 and 400 °C": {"ωB97M-V": [-9.6, -4.2, -0.9], "PBE0-D3(BJ)": [-11.1, -5.0, -1.5], "r²SCAN-D4": [-12.3, -6.6, -3.1], "ωB97M(2)": [-13.4, -6.9, -2.8]}, "notes_on_the_results": {"doubts": ["The splitting of Cu2(iPr-amd)2 isn't counted as decomposition. In ωB97M-V, under 0.1% of the formula units in 10 Pa are single Cu(iPr-amd) at 100 °C, and under 0.1% at 400 °C. The total lacks their reactions with each other, and the oligomers' own channels."]}}, "O3": {"fastest_at_400_°C": "O3 → O2 + O", "log10 of a ceiling on the calculated channels' forward rate per second at 200, 300 and 400 °C": {"ωB97M-V": [0.5, 1.8, 2.7], "PBE0-D3(BJ)": [0.5, 1.8, 2.7], "r²SCAN-D4": [-1.4, 0.2, 1.4], "ωB97M(2)": [0.3, 1.6, 2.5], "CCSD(T)": [-1.6, 0.1, 1.3]}}, "H2": {"fastest_at_400_°C": "H2 → 2 H", "log10 of a ceiling on the calculated channels' forward rate per second at 200, 300 and 400 °C": {"ωB97M-V": [-39.8, -31.6, -25.8], "PBE0-D3(BJ)": [-38.0, -30.1, -24.5], "r²SCAN-D4": [-39.4, -31.3, -25.6], "ωB97M(2)": [-39.8, -31.6, -25.8], "CCSD(T)": [-40.2, -31.9, -26.1]}}}}, "simulated_growth": {"about": "Simulated every 25 °C. Growth is the metal's atoms a nm² in the last cycle, and counts from 0.15. It's unlimited, as in chemical vapour deposition, if it's over 30 or if a dose of the precursor by itself still deposits over a quarter as much after 200 to 1,900 s of it, on the shared steps, which lack any traps or routes that this cycle's add. That deposit may then still be changing, by tenfold or more. What one reactant deposits otherwise is named at about that share, and etching is a net loss of the metal. Such rates assume an endless supply of gas. Self-limited growth needn't be saturated, since the cycle may clear the residues that stop a reactant by itself. A window is where growth is self-limited, the metal's share of the deposit is within 9 at.% of the film's, the precursor doesn't go on depositing with its residues, and no foreign solid is named. One is named only if it's favoured at the end of every dose (in unlimited growth, of the precursor's), among the elements and the incomplete set of compounds, nearly all binary, that were calculated. The face also has to hold over one atom a nm² of each of its foreign elements, even if only in whole ligands, so a solid may be favoured within a window too. Of several, the one that gains most for each of its atoms is named, though another may be more stable. All four functionals put every checked deposition from a halide, a carbonyl or RuO4 too far uphill, by about half of its enthalpy's mean size, so a lack of growth, or etching, may be false even where they agree.", "doubt": "As the precursor lands, a ligand already lets go of much of its hold on the metal, so its binding includes that, and its first barriers aren't those of the whole molecule. Whether a search finds such a form is partly chance, and can make similar precursors' binding differ by over 2 eV. The precursor's carbon has no sink in the model's main runs, so any that stays shuts the face, and limits the growth by assumption. A lack of deposition by the precursor alone, or a window's upper end, is therefore no sign that it's stable. In the other limit, if its carbon can also become graphite with no barrier, which may be too easy, the precursor alone first goes on depositing at 50 °C in rev-vdW-DF2. Only bare C atoms and chains become graphite, so any other fragments can jam the face, and delay that by over 100 K. CuO leaves as fast as its vapour pressure in the model allows at 600 to 650 °C in RPBE. That rate is an upper bound, and the pressure can be several powers of ten off, so any etching, onset or end of growth there is unsure. Near or below the simulated amounts of O*, DFT's layers rebuild the face or react, so their saturation is unsure, and a real face may go on reacting.", "rev-vdW-DF2": {"outcomes": {"50 to 100 °C": "no growth of Cu, with solid CuO favoured", "125 to 150 °C": "unlimited growth, with solid C favoured", "175 to 300 °C": "unlimited growth", "325 to 650 °C": "unlimited growth, with solid C favoured"}, "°C": [100, 150, 200, 250, 300, 350, 400], "Cu in a cycle": [0, 87, 250, 1200, 4300, 12000, 21000], "Cu from the precursor alone, with no sink for its carbon": [5.0, 32, 250, 1200, 4300, 12000, 21000], "Cu from the precursor alone, if its residues can form solids, and its carbon graphite, with no barrier": [5.0, 32, 250, 1200, 4300, 12000, 21000], "C left in broken ligands by its first dose": [4.0, 13, 1.1, 0.5, 0.12, 0.018, 0.015], "at_100_°C_where_the_cycles_give_no_growth": {"left_on_each_nm2": {"O*": 8.1, "CuO(iPr-amd)*": 1.5}, "most_limiting_step": "H2* → 2 H*, in the dose and purge of H2. Its barrier on the bare face is 0.55 eV. Made ten times faster both ways, it raises the growth a few cycles later from 0.00017 to 16, the most of 61 tried that pile up no residue. Over the last 20 of 200 more cycles the mean growth is 16 with that haste, and 8.5e-06 without."}}, "r²SCAN+rVV10": {"outcomes": {"50 °C": "no growth of Cu, with solid CuO favoured", "75 to 125 °C": "unlimited growth", "150 °C": "unlimited growth, with solid C favoured", "175 to 275 °C": "unlimited growth", "300 to 650 °C": "unlimited growth, with solid C favoured"}, "°C": [100, 150, 200, 250, 300, 350, 400], "Cu in a cycle": [20, 730, 6000, 31000, 110000, 210000, 200000], "Cu from the precursor alone, with no sink for its carbon": [5.7, 550, 5900, 31000, 110000, 210000, 200000], "Cu from the precursor alone, if its residues can form solids, and its carbon graphite, with no barrier": [5.7, 550, 5900, 31000, 110000, 210000, 200000], "C left in broken ligands by its first dose": [11, 10, 10, 10, 4.0, 2.3, 2.2], "at_50_°C_where_the_cycles_give_no_growth": {"left_on_each_nm2": {"O*": 8.8, "H*": 7.0, "CuO(iPr-amd)*": 1.6}}}, "optB88-vdW": {"outcomes": {"50 to 150 °C": "no growth of Cu, with solid CuO favoured", "175 to 200 °C": "unlimited growth, with solid C favoured", "225 to 350 °C": "unlimited growth", "375 to 650 °C": "unlimited growth, with solid C favoured"}, "°C": [100, 150, 200, 250, 300, 350, 400], "Cu in a cycle": [0, 0, 340, 2100, 8400, 24000, 55000], "Cu from the precursor alone, with no sink for its carbon": [11, 61, 430, 2200, 8400, 24000, 55000], "Cu from the precursor alone, if its residues can form solids, and its carbon graphite, with no barrier": [11, 61, 430, 2200, 8400, 24000, 55000], "C left in broken ligands by its first dose": [2.7, 9.6, 1.2, 0.52, 0.43, 0.065, 0.022], "at_150_°C_where_the_cycles_give_no_growth": {"left_on_each_nm2": {"O*": 9.1, "CuO(iPr-amd)*": 1.6}, "most_limiting_step": "H2* → 2 H*, in the dose and purge of H2. Its barrier on the bare face is 0.67 eV. Made ten times faster both ways, it raises the growth a few cycles later from 6.7e-05 to 1.1e+02, the most of 61 tried that pile up no residue. Over the last 20 of 200 more cycles the mean growth is 1.1e+02 with that haste, and 1.5e-09 without."}}, "RPBE": {"outcomes": {"50 to 225 °C": "no growth of Cu, with solid CuO favoured", "250 to 275 °C": "no growth of Cu, with solid Cu2O favoured", "300 to 600 °C": "no growth of Cu", "625 to 650 °C": "etching"}, "°C": [100, 150, 200, 250, 300, 350, 400], "Cu in a cycle": [0, 0, 0, 0, 0, 0, 0], "Cu from the precursor alone, with no sink for its carbon": [0, 0, 0, 0, 0, 0, 0], "Cu from the precursor alone, if its residues can form solids, and its carbon graphite, with no barrier": [0, 0, 0, 0, 0, 0, 0], "C left in broken ligands by its first dose": [0, 0, 0, 0, 0.013, 0.092, 0.44], "at_400_°C_where_the_cycles_give_no_growth": {"left_on_each_nm2": {"Cu(CH3CH(CH3)NC(CH3)NC(CH3)CH3)*": 0.11}, "most_limiting_step": "Cu(iPr-amd)* → Cu* + iPr-amd*, in the dose and purge of [Cu(iPr-amd)]2. Its barrier on the bare face is 0.73 eV. Made ten times faster both ways, it raises the growth a few cycles later from 8.7e-05 to 0.00044, the most of 16 tried that pile up no residue. Over the last 20 of 200 more cycles the mean growth is 0.00044 with that haste, and 8.7e-05 without. It makes a bare adatom, which real growth may not need."}}, "rev-vdW-DF2, if every adsorbate crowds every other": {"50 to 350 °C": "no growth of Cu, with solid CuO favoured", "375 to 650 °C": "unlimited growth, with solid C favoured"}}, "one_simulated_cycle": {"about": "Cycle 22 of rev-vdW-DF2's simulation at 125 °C, on each nm². Only the largest amounts are given.", "doses": [{"dose": "[Cu(iPr-amd)]2", "gases_given_off_less_taken_up": {"CH3CH(CH3)NC(CH3)NC(CH3)CH3(g)": 24, "[Cu(iPr-amd)]2(g)": -22, "HiPr-amd(g)": 19, "H2O(g)": 2.4, "CH3C(CH3)O(g)": 0.3, "H2(g)": 0.11, "CH3CN(g)": 0.028}, "left_after_its_purge": {"Cu(CH3CH(CH3)NC(CH3)NC(CH3)CH3)*": 1.3, "CH3C(N)N*": 0.32, "CH3C(O)O*": 0.22, "CH3C(CH3)NC(CH3)N*": 0.09}}, {"dose": "O3", "gases_given_off_less_taken_up": {"O2(g)": 2400000, "O3(g)": -1600000, "CO2(g)": 0.98, "NO(g)": 0.97, "HCHO(g)": 0.8, "H2O(g)": 0.59, "CH3C(CH3)O(g)": 0.039}, "left_after_its_purge": {"O*": 9.7, "Cu(CH3CH(CH3)NC(CH3)NC(CH3)CH3)*": 1.3}}, {"dose": "H2", "gases_given_off_less_taken_up": {"H2O(g)": 5.4, "H2(g)": -4.1, "CH3C(CH3)O(g)": 0.33, "CO2(g)": 0.31, "CH3CN(g)": 0.26, "CO(g)": 0.16, "CH2CO(g)": 0.041}, "left_after_its_purge": {"O*": 2.7, "Cu(CH3CH(CH3)NC(CH3)NC(CH3)CH3)*": 0.74, "CH3C(O)O*": 0.22, "CH3C(N)N*": 0.21, "CH3C(CH)NC(CH3)NC(CH2)CH2*": 0.11}}]}, "simulated_window_up_to_400_°C": {"rev-vdW-DF2": "none", "r²SCAN+rVV10": "none", "optB88-vdW": "none", "RPBE": "none", "agreement": "No functional has one.", "rev-vdW-DF2, if every adsorbate crowds every other": "none"}}